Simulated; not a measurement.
{"material": "amorphous SiO₂/largely crystalline HfO₂ with an oxide layer of 50% Ra and 50% Zr", "family": "dipole layers between amorphous silica and largely crystalline hafnia", "design": {"dopant": "Zr", "codopant": "Ra", "share": 50}, "added_cations_1e14_per_cm2": {"Ra": 3.63, "Zr": 3.63}, "method": "Learned potentials made this structure. NEP89 quenched the two films, and PET-MAD relaxed them, and then, with every mass set to 25 u, melted the middle of the stack at 5000 K, held it at 3200 K for 4.5 ps, cooled it to 1400 K in 9 ps and then to 100 K, and relaxed it. r²SCAN at 500 eV (PAW, Γ point, dipole correction) then relaxed it for up to 12 steps, towards 0.12 eV/Å. Atoms tagged 0 stayed where the potentials put them, and those tagged 2 moved as one body. The undoped stacks' and crystalline oxides' values were calculated beforehand in the DFT code, with the same PAW files. A threshold shift is the vacuum step of a blank, which is the same stack with a layer of HfO₂, less this stack's.", "check_against_measurements": "This method missed its check: for six elements, differences between mean shifts were 0.32 V off, where 0.25 was allowed and predicting no change gives 0.44. That supports a large change's direction, and not its size. The other quantities are unchecked. No measured shift was compared for Ra. No measured shift was compared for Zr.", "limits": "There is no silicon channel, gate metal or fixed charge, and the layer was put at the interface by hand. The potentials have no explicit long-range electrostatics. PET-MAD's energies favour large dipoles more than r²SCAN's do, so it probably exaggerates differences between layers. The slab's free faces can set its gap. The melt's height is fixed by an assumed volume for each oxide, which the added thickness mostly repeats.", "note": "This is one small glass. Its step scatters from glass to glass by 0.6 to 1.2 V, depending on the layer, so only the mean of many is a prediction. A state's shares are as the DFT code divides it among the atoms, and another division would give other shares.", "zero_of_the_shifts": "The blank only adds HfO₂ to HfO₂, which should shift nothing, yet its vacuum step lies 0.26 ± 0.05 V from that of the stack with no layer, for an unknown cause. So the zero of these shifts is unsure by about that much, and those from the blank were mostly more negative than the measured ones.", "threshold_shift_of_all_cells_V": {"mean": -0.737, "standard_error": 0.071, "cells": 128, "mean_from_the_stack_with_no_layer": -0.472}, "r2SCAN": {"vacuum_step_hafnia_less_silica_eV": -0.566, "slab_gap_eV": 3.575, "highest_filled_state_shares": {"O": 0.96, "Si": 0.0, "Hf": 0.04, "Zr": 0.0, "Ra": 0.0}, "lowest_empty_state_shares": {"O": 0.57, "Si": 0.08, "Hf": 0.02, "Zr": 0.02, "Ra": 0.31}, "threshold_shift_V": -1.357, "largest_force_left_eV_per_angstrom": 0.069, "dopants": {"Ra": {"effective_coordination_number": 5.67, "oxygen_bond_angstrom": 2.782, "share_of_its_oxygens_on_Si": 0.3, "share_of_its_oxygens_on_Hf": 0.7}, "Zr": {"effective_coordination_number": 4.38, "oxygen_bond_angstrom": 2.013, "share_of_its_oxygens_on_Si": 0.33, "share_of_its_oxygens_on_Hf": 0.4}}, "Si_O_Si_bridges": 43, "oxygens_on_one_Si": 10, "O_O_bonds": 0}, "structure_from_the_learned_potentials": {"cell_angstrom": [10.5, 10.5, 30.0], "elements": "O O O O O Si O Si O O O O Si O Si O Si O Si O O O O Si O Si Si Si O Si O O O Si O Si Si O Si Si O O Si O O Si O Si O O O O O O O Si Si O O O O Si O O O O O O Si O O Si O O O O Hf O Hf Hf Hf Hf O O O O O O O Hf O O O O O O Hf O Hf Hf O O O O O O Hf O O O O Hf O Hf O O O Hf O Hf O O O O Hf O O O O O Hf Hf Hf O O Hf Hf O O Hf O Hf Hf Hf Zr Ra O Zr O O Zr O Ra O O O O Ra Zr O Ra O O O", "tags": "11101000101010011001111111101001000111111101001000110011101000000100001011211122222121222121112122121111212211212121222222112212221211111211211211111111111111111111", "positions_angstrom": [[2.714, 10.287, 9.414], [2.614, 7.729, 10.069], [6.119, 7.868, 11.725], [7.817, 4.798, 8.164], [5.054, 9.731, 13.436], [1.522, 1.25, 6.413], [5.402, 3.393, 7.907], [4.64, 0.647, 6.544], [8.799, 0.995, 17.022], [2.52, 8.545, 5.593], [4.163, 4.547, 9.955], [1.077, 5.396, 6.894], [5.598, 0.2, 9.542], [9.558, 6.74, 8.125], [8.636, 4.002, 7.008], [9.427, 0.835, 9.137], [2.263, 8.105, 11.594], [3.071, 0.876, 6.299], [10.462, 2.067, 8.766], [6.315, 2.207, 17.246], [1.011, 7.076, 11.906], [7.463, 6.766, 9.8], [2.486, 1.882, 11.288], [0.201, 5.594, 11.553], [6.982, 0.925, 9.953], [9.071, 10.405, 13.13], [7.585, 1.776, 16.254], [1.106, 8.886, 6.31], [8.26, 9.177, 10.437], [4.436, 5.568, 5.912], [0.708, 10.421, 5.85], [0.287, 2.669, 10.229], [4.964, 9.688, 5.91], [10.241, 6.297, 6.706], [1.336, 2.779, 5.807], [6.355, 10.196, 14.414], [5.051, 8.174, 12.918], [4.615, 0.521, 10.835], [2.996, 0.39, 10.882], [8.449, 0.312, 10.295], [3.542, 7.639, 12.478], [9.73, 5.418, 10.261], [2.011, 4.146, 6.44], [9.008, 0.77, 11.746], [1.316, 8.785, 7.937], [4.153, 4.334, 8.392], [0.725, 2.533, 13.098], [5.995, 3.208, 6.383], [0.04, 7.7, 5.928], [4.352, 5.691, 7.533], [9.794, 5.571, 12.87], [6.672, 1.188, 14.968], [7.597, 3.036, 6.277], [9.241, 5.176, 6.038], [2.252, 9.73, 11.819], [1.142, 2.803, 11.594], [6.954, 8.207, 10.339], [9.753, 3.099, 7.749], [8.21, 7.451, 14.858], [5.626, 4.54, 5.518], [3.855, 8.33, 7.832], [4.02, 8.399, 6.202], [4.667, 7.1, 5.466], [5.421, 1.825, 5.778], [1.115, 1.322, 7.958], [5.888, 9.084, 9.476], [2.792, 3.655, 7.793], [5.012, 0.698, 8.128], [2.661, 8.774, 8.854], [3.067, 4.83, 5.398], [0.598, 7.387, 15.348], [8.626, 5.834, 9.094], [0.538, 0.242, 18.941], [5.623, 0.34, 20.907], [2.298, 2.001, 24.601], [8.294, 3.261, 18.646], [4.01, 9.404, 20.473], [6.203, 5.258, 16.113], [7.548, 8.399, 24.174], [2.296, 5.812, 23.079], [0.547, 8.4, 24.176], [0.548, 3.148, 24.176], [7.548, 6.926, 22.786], [9.352, 2.931, 20.799], [0.547, 9.65, 22.592], [5.943, 8.338, 20.516], [0.548, 1.677, 22.786], [5.798, 7.254, 24.6], [0.548, 4.4, 22.593], [6.486, 7.229, 15.725], [9.295, 9.693, 24.547], [4.131, 5.453, 18.96], [2.27, 8.251, 20.735], [0.912, 5.341, 18.743], [9.296, 2.001, 24.6], [5.914, 3.049, 20.351], [4.048, 8.398, 24.177], [7.546, 1.676, 22.786], [5.641, 1.505, 19.121], [5.797, 5.812, 23.078], [2.291, 3.017, 20.791], [3.861, 2.753, 18.812], [5.762, 5.552, 20.988], [1.092, 4.079, 15.714], [2.297, 7.252, 24.602], [9.346, 5.476, 20.922], [5.796, 0.563, 23.076], [9.297, 7.252, 24.601], [4.016, 8.04, 18.879], [0.594, 2.737, 18.889], [4.045, 4.398, 22.595], [0.496, 9.283, 20.352], [7.547, 9.649, 22.59], [2.36, 6.79, 19.217], [4.045, 9.648, 22.593], [2.623, 6.469, 17.017], [2.295, 9.694, 24.55], [2.296, 0.563, 23.077], [0.548, 6.926, 22.787], [9.297, 0.564, 23.075], [5.797, 2.003, 24.601], [5.796, 4.444, 24.552], [3.936, 0.243, 18.84], [7.185, 5.444, 18.892], [7.547, 3.148, 24.176], [4.047, 1.676, 22.787], [2.326, 5.538, 20.912], [4.047, 6.925, 22.79], [7.545, 4.399, 22.593], [2.294, 4.443, 24.553], [7.731, 4.271, 20.472], [9.298, 5.813, 23.077], [7.582, 9.578, 20.555], [0.987, 8.16, 18.546], [9.245, 5.872, 16.867], [2.21, 1.593, 19.388], [4.081, 4.144, 20.51], [9.297, 4.442, 24.55], [2.318, 0.277, 20.914], [9.372, 1.604, 19.228], [5.798, 9.694, 24.549], [0.51, 4.219, 20.45], [5.709, 6.796, 19.245], [4.047, 3.148, 24.177], [0.773, 5.738, 16.711], [2.977, 9.229, 16.56], [1.422, 4.475, 11.543], [7.853, 4.57, 17.149], [6.62, 7.653, 17.647], [9.345, 0.297, 20.944], [9.883, 7.34, 13.846], [9.113, 8.491, 19.918], [3.886, 4.001, 16.54], [1.586, 1.178, 15.934], [6.074, 9.276, 15.698], [9.548, 0.765, 14.371], [7.574, 9.816, 13.43], [9.242, 8.839, 17.207], [0.254, 2.212, 15.113], [9.995, 9.088, 12.956], [4.169, 4.738, 12.215], [7.461, 0.486, 19.131], [5.267, 7.092, 14.092], [8.426, 3.107, 15.748]]}, "structure_after_r2SCAN": {"cell_angstrom": [10.5, 10.5, 30.0], "elements": "O O O O O Si O Si O O O O Si O Si O Si O Si O O O O Si O Si Si Si O Si O O O Si O Si Si O Si Si O O Si O O Si O Si O O O O O O O Si Si O O O O Si O O O O O O Si O O Si O O O O Hf O Hf Hf Hf Hf O O O O O O O Hf O O O O O O Hf O Hf Hf O O O O O O Hf O O O O Hf O Hf O O O Hf O Hf O O O O Hf O O O O O Hf Hf Hf O O Hf Hf O O Hf O Hf Hf Hf Zr Ra O Zr O O Zr O Ra O O O O Ra Zr O Ra O O O", "tags": "11101000101010011001111111101001000111111101001000110011101000000100001011211122222121222121112122121111212211212121222222112212221211111211211211111111111111111111", "positions_angstrom": [[2.69, 10.275, 9.436], [2.617, 7.704, 10.036], [6.117, 7.824, 11.673], [7.817, 4.798, 8.164], [5.077, 9.534, 13.502], [1.522, 1.25, 6.413], [5.402, 3.393, 7.907], [4.64, 0.647, 6.544], [8.929, 0.734, 17.013], [2.52, 8.545, 5.593], [4.162, 4.527, 9.949], [1.077, 5.396, 6.894], [5.608, 0.167, 9.536], [9.558, 6.74, 8.125], [8.636, 4.002, 7.008], [9.416, 0.841, 9.129], [2.303, 8.005, 11.582], [3.071, 0.876, 6.299], [10.462, 2.067, 8.766], [6.448, 1.928, 17.286], [1.048, 6.98, 11.87], [7.464, 6.748, 9.776], [2.501, 1.802, 11.332], [0.235, 5.512, 11.533], [6.986, 0.901, 9.962], [9.114, 10.243, 13.106], [7.697, 1.505, 16.271], [1.106, 8.886, 6.31], [8.265, 9.142, 10.374], [4.436, 5.568, 5.912], [0.708, 10.421, 5.85], [0.322, 2.634, 10.224], [4.964, 9.688, 5.91], [10.241, 6.297, 6.706], [1.336, 2.779, 5.807], [6.43, 9.941, 14.43], [5.081, 8.007, 12.912], [4.631, 0.428, 10.842], [3.012, 0.317, 10.922], [8.458, 0.274, 10.289], [3.578, 7.487, 12.44], [9.739, 5.38, 10.241], [2.011, 4.146, 6.44], [9.038, 0.665, 11.748], [1.316, 8.785, 7.937], [4.153, 4.334, 8.392], [0.689, 2.428, 13.084], [5.995, 3.208, 6.383], [0.04, 7.7, 5.928], [4.352, 5.691, 7.533], [9.821, 5.46, 12.844], [6.76, 0.919, 15.005], [7.597, 3.036, 6.277], [9.241, 5.176, 6.038], [2.318, 9.628, 11.852], [1.16, 2.737, 11.608], [6.949, 8.185, 10.31], [9.753, 3.099, 7.749], [8.279, 7.244, 14.853], [5.626, 4.54, 5.518], [3.855, 8.33, 7.832], [4.02, 8.399, 6.202], [4.667, 7.1, 5.466], [5.421, 1.825, 5.778], [1.115, 1.322, 7.958], [5.9, 9.06, 9.423], [2.792, 3.655, 7.793], [5.012, 0.698, 8.128], [2.661, 8.774, 8.854], [3.067, 4.83, 5.398], [0.676, 7.228, 15.37], [8.626, 5.834, 9.094], [0.686, -0.113, 18.926], [5.78, -0.008, 20.91], [2.446, 1.633, 24.606], [8.483, 2.968, 18.627], [4.153, 9.053, 20.466], [6.304, 4.951, 16.069], [7.696, 8.03, 24.179], [2.444, 5.444, 23.084], [0.695, 8.031, 24.182], [0.696, 2.78, 24.181], [7.696, 6.557, 22.791], [9.487, 2.574, 20.788], [0.695, 9.282, 22.597], [6.098, 7.995, 20.505], [0.696, 1.309, 22.792], [5.946, 6.885, 24.605], [0.696, 4.032, 22.599], [6.553, 6.923, 15.686], [9.443, 9.324, 24.553], [4.262, 5.095, 18.949], [2.404, 7.902, 20.738], [1.026, 5.01, 18.742], [9.444, 1.633, 24.605], [6.084, 2.697, 20.354], [4.196, 8.03, 24.182], [7.694, 1.308, 22.791], [5.785, 1.156, 19.132], [5.945, 5.444, 23.083], [2.434, 2.668, 20.815], [4.021, 2.394, 18.869], [5.882, 5.205, 20.989], [1.114, 3.908, 15.704], [2.445, 6.884, 24.608], [9.494, 5.121, 20.928], [5.944, 0.195, 23.081], [9.445, 6.883, 24.607], [4.142, 7.692, 18.899], [0.75, 2.39, 18.909], [4.193, 4.03, 22.6], [0.628, 8.928, 20.351], [7.695, 9.281, 22.596], [2.494, 6.446, 19.219], [4.193, 9.28, 22.598], [2.725, 6.176, 17.018], [2.443, 9.325, 24.556], [2.444, 0.195, 23.082], [0.696, 6.558, 22.792], [9.445, 0.195, 23.08], [5.945, 1.634, 24.606], [5.944, 4.076, 24.558], [4.074, -0.105, 18.855], [7.303, 5.103, 18.911], [7.695, 2.78, 24.182], [4.195, 1.308, 22.792], [2.473, 5.186, 20.912], [4.195, 6.557, 22.795], [7.693, 4.031, 22.598], [2.442, 4.075, 24.558], [7.885, 3.921, 20.47], [9.445, 5.444, 23.083], [7.733, 9.237, 20.57], [1.086, 7.794, 18.559], [9.299, 5.63, 16.841], [2.36, 1.249, 19.424], [4.233, 3.798, 20.506], [9.445, 4.073, 24.555], [2.456, -0.08, 20.928], [9.521, 1.268, 19.198], [5.946, 9.326, 24.555], [0.654, 3.873, 20.448], [5.825, 6.457, 19.242], [4.195, 2.78, 24.183], [0.845, 5.544, 16.735], [2.83, 8.965, 16.609], [1.452, 4.396, 11.563], [7.943, 4.296, 17.149], [6.709, 7.283, 17.62], [9.491, -0.043, 20.939], [9.95, 7.199, 13.863], [9.25, 8.121, 19.99], [3.929, 3.663, 16.6], [1.728, 1.082, 15.866], [6.215, 8.974, 15.687], [9.615, 0.558, 14.364], [7.607, 9.646, 13.363], [9.233, 8.551, 17.282], [0.302, 2.044, 15.116], [10.033, 8.926, 12.901], [4.302, 4.637, 12.28], [7.613, 0.11, 19.104], [5.364, 6.85, 13.998], [8.504, 2.838, 15.731]]}, "run_times": ["melt and quench of 2 cells with the learned potential PET-MAD, 64 runs (164 atoms): 1,951 to 5,797 s each on 4 vCPUs (AMD EPYC, Intel Xeon).", "r²SCAN relaxation, 128 runs (164 atoms): 260 to 1,866 s each on 16 vCPUs (AMD EPYC, Intel Xeon).", "HSE06 single point, 4 runs (164 atoms): 632 to 1,075 s each on 16 vCPUs (AMD EPYC, Intel Xeon)."]}